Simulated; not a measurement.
{"property": "segregation of a dopant, solute or vacancy to a planar fault", "host": "Rh", "host_structure": "fcc", "fault": "intrinsic stacking fault on (1 1 1)", "guest": "In on a site of Rh", "series": ["Guests on sites of Rh at the intrinsic stacking fault on (1 1 1) in fcc Rh"], "definition": "A segregation energy is that of the cell with the guest at a site, less that with it at the reference, 12.1 Å from the fault's middle. A negative one means that the fault binds the guest.", "method": "r²SCAN, with plane waves and PAW, in a fixed periodic cell of 132 sites, in which the faults lie 24 Å apart and the guest 9.3 Å from its images. The learned potential PET-MAD, which knows no charge, relaxed 15 starts, with the guest or its neighbours pushed off each site. r²SCAN relaxed every atom, from each ideal site, keeping each start's symmetry. The plane waves faded out smoothly about a cutoff of 450 eV, with Gaussian smearing of 0.2 eV, and energies are taken to zero width. It was relaxed on 4×4×1 k-points, and its energy is on 7×7×2. The DFT code's search for lower electronic states ran on each final structure, on the coarser mesh, and included magnetic ones. PBEsol and RPBE repeated the main sites as single points on r²SCAN's structures, at 360 and 360 eV. The structures were scaled by 0.995 for PBEsol and 1.014 for RPBE, which brings the pure host to that functional's own volume. There is no spin–orbit coupling, and no vibration or temperature. Neighbours are listed out to 3.28 Å, or to 1.22 times the nearest one's distance if that is more.", "known_errors": "No segregation energy has been checked directly. The changes that they imply in an intrinsic fault's energy missed their check against four measured alloys of Cu and Ag, with 5 to 10% of solute: all fell, as measured, but the median error was 75% (8 mJ/m²), and the three of Cu fell too far. Wider or longer cells, or denser k-meshes, moved the energies of ten substitutional solutes in nonmagnetic elemental metals by 0.005 eV (5%) on average, and at most by 0.02. Larger cells weren't tried in compounds. A search with three times the starts and no symmetry changed one of 13 cases drawn at random, none of them an interstitial, by over 0.01 eV. That was Ni in TiN, by 0.06, which can leave its site in several directions. A metal's expansion is an estimate, corrected by the finer mesh's stress and a guessed stiffness, and can differ by 0.05 Å from its relaxed structure's.", "segregation_energy_on_the_site_nearest_the_fault's_middle_eV": {"r2SCAN": -0.137, "PBEsol": -0.125, "RPBE": -0.112}, "agreement": "The methods agree on the sign. They span 0.025, or 20% of their mean size.", "sites": [{"height_ang": -1.11, "segregation_energy_eV": {"r2SCAN": -0.137, "PBEsol": -0.125, "RPBE": -0.112}, "r2SCAN": {"without_the_guest": {"stacking": "hexagonal", "neighbours_ang": "9 Rh at 2.687, 3 Rh at 2.702", "bader_charge_e": -0.01}, "neighbours_ang": "6 Rh at 2.732, 6 Rh at 2.741", "move_off_the_site_ang": 0.02, "bader_charge_e": 0.81, "segregation_on_the_coarser_mesh_eV": -0.195}}, {"height_ang": -3.3, "segregation_energy_eV": {"r2SCAN": -0.042, "PBEsol": -0.026, "RPBE": -0.026}, "r2SCAN": {"without_the_guest": {"stacking": "cubic", "neighbours_ang": "6 Rh at 2.684, 6 Rh at 2.688", "bader_charge_e": 0.01}, "neighbours_ang": "6 Rh at 2.727, 6 Rh at 2.741", "move_off_the_site_ang": 0.0, "bader_charge_e": 0.83, "segregation_on_the_coarser_mesh_eV": -0.081}}, {"height_ang": -5.49, "segregation_energy_eV": {"r2SCAN": 0.031}, "r2SCAN": {"without_the_guest": {"stacking": "cubic", "neighbours_ang": "3 Rh at 2.683, 9 Rh at 2.688", "bader_charge_e": 0.0}, "neighbours_ang": "6 Rh at 2.730, 6 Rh at 2.742", "move_off_the_site_ang": 0.0, "bader_charge_e": 0.81, "segregation_on_the_coarser_mesh_eV": 0.01}}, {"height_ang": -9.88, "segregation_energy_eV": {"r2SCAN": -0.008}, "r2SCAN": {"without_the_guest": {"stacking": "cubic", "neighbours_ang": "12 Rh at 2.688", "bader_charge_e": 0.0}, "neighbours_ang": "6 Rh at 2.729, 6 Rh at 2.742", "move_off_the_site_ang": 0.0, "bader_charge_e": 0.81, "segregation_on_the_coarser_mesh_eV": -0.017}}, {"height_ang": 12.07, "role": "the reference", "stands_at_eV": 0.0, "r2SCAN": {"without_the_guest": {"stacking": "cubic", "neighbours_ang": "12 Rh at 2.688", "bader_charge_e": 0.0}, "neighbours_ang": "6 Rh at 2.730, 6 Rh at 2.741", "move_off_the_site_ang": 0.0, "bader_charge_e": 0.81}}], "change_in_the_fault's_energy_for_each_percent_of_those_sites_mJ_per_m2": {"about": "It's an estimate for dilute guests spread at random, with no segregation. One part sums the energies on the 6 atomic planes of Rh nearest the fault, and is uncertain by about 1.2, from the reference alone. The other is from the fault's own stress, as each per cent changes the lattice by +0.131%, taken as alike along all axes.", "r2SCAN": -9.6, "its_parts": {"from_the_sites": -7.6, "from_the_lattice": -2.0}}, "relaxation_volume_at_the_reference_from_the_cell's_pressure_r2SCAN_ang3": 5.4, "clean_fault_r2SCAN": {"energy_mJ_per_m2": 248, "expansion_along_the_normal_ang": 0.0, "volume_for_each_site_ang3": 13.73}, "perfect_crystal_r2SCAN": {"space_group": "Fm-3m (225)", "unstrained_cell_to_which_the_indices_refer": {"a_ang": 3.801, "b_ang": 3.801, "c_ang": 3.801, "alpha": 90.0, "beta": 90.0, "gamma": 90.0}, "bulk_modulus_at_fixed_shape_and_sites_GPa": 281}, "structures_r2SCAN": {"about": "The atoms are those nearest the guest, in Å from it, with z along the fault's normal.", "cell_ang": [[8.063, -4.655, 0.0], [0.0, 9.311, 0.0], [0.0, 0.0, 24.144]], "at_a_height_of_-1.11_ang": ["In 0.000 0.000 0.000", "Rh 1.360 2.370 -0.016", "Rh 2.732 -0.007 -0.016", "Rh -1.372 -2.363 -0.016", "Rh 1.372 -2.363 -0.016", "Rh -2.732 -0.007 -0.016", "Rh -1.360 2.370 -0.016", "Rh 1.375 0.794 2.231", "Rh 0.000 -1.588 2.231", "Rh -1.375 0.794 2.231", "Rh 1.365 0.788 -2.245", "Rh 0.000 -1.576 -2.245", "Rh -1.365 0.788 -2.245", "Rh -2.685 -1.550 2.202", "Rh 2.685 -1.550 2.202", "Rh 0.000 3.101 2.202", "Rh -2.681 -1.548 -2.210", "Rh 2.681 -1.548 -2.210", "Rh 0.000 3.096 -2.210", "Rh 0.000 0.000 4.384", "Rh 4.027 2.325 -0.014", "Rh 0.000 -4.651 -0.014", "Rh -4.027 2.325 -0.014", "Rh 1.346 -3.881 2.204", "Rh -2.688 3.106 2.204", "Rh 1.342 -3.882 -2.215", "Rh -2.691 3.104 -2.215", "Rh -1.345 -0.776 -4.407", "Rh 0.000 1.553 -4.407", "Rh 1.345 -0.776 -4.407"], "at_the_reference": ["In 0.000 0.000 0.000", "Rh 1.365 2.364 0.000", "Rh 2.730 0.000 0.000", "Rh -1.365 -2.364 0.000", "Rh 1.365 -2.364 0.000", "Rh -2.730 0.000 0.000", "Rh -1.365 2.364 0.000", "Rh 1.366 0.789 -2.242", "Rh -1.366 -0.789 2.242", "Rh 1.366 -0.789 2.242", "Rh 0.000 -1.577 -2.242", "Rh 0.000 1.577 2.242", "Rh -1.366 0.789 -2.242", "Rh 2.681 1.548 2.195", "Rh -2.681 -1.548 -2.195", "Rh 0.000 -3.095 2.195", "Rh 2.681 -1.548 -2.195", "Rh -2.681 1.548 2.195", "Rh 0.000 3.095 -2.195", "Rh 4.032 2.328 0.000", "Rh 0.000 4.655 0.000", "Rh 4.032 -2.328 0.000", "Rh 2.693 -3.104 2.201", "Rh 1.342 -3.884 -2.201", "Rh -1.342 3.884 2.201", "Rh -2.693 3.104 -2.201", "Rh 1.345 0.776 4.403", "Rh -1.345 -0.776 -4.403", "Rh 0.000 -1.553 4.403", "Rh 1.345 -0.776 -4.403"]}, "run_times": ["r²SCAN relaxation of the perfect crystal, in the DFT code (1 atoms): 13 s on 8 vCPUs (AMD EPYC).", "r²SCAN relaxation of a fault, with single points of it and of the perfect crystal, in the DFT code (11 atoms): 267 s on 16 vCPUs (AMD EPYC).", "a search of a guest's sites and forms on the learned potential PET-MAD (132 atoms): 63 s on 16 vCPUs (AMD EPYC).", "r²SCAN runs of the wide cell without a guest, in the DFT code, 2 runs (132 atoms): 119 to 260 s each on 16 vCPUs (AMD EPYC, Intel Xeon).", "r²SCAN relaxation and single point of a guest at one site, in the DFT code, 5 runs (132 atoms): 1,344 to 2,279 s each on 16 vCPUs (AMD EPYC).", "PBEsol search for the perfect crystal's volume, in the DFT code (1 atoms): 7 s on 8 vCPUs (AMD EPYC).", "PBEsol single points on r²SCAN's structures, in the DFT code, 3 runs (132 atoms): 522 to 896 s each on 16 vCPUs (AMD EPYC, Intel Xeon).", "RPBE search for the perfect crystal's volume, in the DFT code (1 atoms): 8 s on 8 vCPUs (AMD EPYC).", "RPBE single points on r²SCAN's structures, in the DFT code, 3 runs (132 atoms): 439 to 1,241 s each on 16 vCPUs (AMD EPYC, Intel Xeon)."]}